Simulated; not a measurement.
{"formula": "Zr6C2O", "space_group": "Pnnm", "property": "plasma frequency and Fermi velocity", "method": {"name": "r²SCAN", "program": "The DFT code and BoltzTraP2 26.3.1", "known_error": "In our tests on 28 metals, its plasma frequencies missed the measured ones by 13% in the median and were mostly too high, most of all in the magnets Fe and FeSn, at 1.7 and 2.6 times the measured."}, "notes": ["BoltzTraP2 interpolated the bands from 5780 irreducible k-points. The sums over the Fermi surface are at 300 K, without spin–orbit coupling. The plasma frequency is Drude's, unscreened. All electrons are taken to have one mean free path λ, which isn't calculated. Correlations that make electrons heavier are left out."], "structure": {"cell": {"a": 5.338, "b": 5.688, "c": 9.919}, "sites": [["Zr", "4g", 0.2322, 0.1668, 0], ["Zr", "8h", 0.2469, 0.1712, 0.3349], ["C", "4e", 0, 0, 0.168], ["O", "2c", 0, 0.5, 0]], "relaxed_in": "r²SCAN", "starting_structure": "a calculated one from the Alexandria database"}, "values": {"plasma_frequency_eV": 2.12, "rms_fermi_velocity_1e5_m_per_s": 2.08, "resistivity_times_mean_free_path_1e-16_ohm_m2": 24.7, "lowest_plasma_frequency_eV": 1.69, "highest_plasma_frequency_eV": 2.47, "resistivity_times_mean_free_path_along_best_axis_1e-16_ohm_m2": 17.7, "resistivity_times_mean_free_path_along_worst_axis_1e-16_ohm_m2": 47.2}, "ground_state": {"method": "r²SCAN", "program": "dft", "energy_above_hull_meV_per_atom": 69, "magnetic_order": "none"}, "notes_on_the_results": {"notes": ["The plasma frequency is 2.47 eV along a, 2.14 along b and 1.69 along c, with a root mean square of 2.12. On their own k-mesh, these sums have 0.67 states per eV and atom at the Fermi level.", "The resistivity times λ is 17.7 × 10⁻¹⁶ Ω m² along a, 23.0 along b and 47.2 along c, with a harmonic mean of 24.7."]}, "run_times": {"this_property": ["r²SCAN single point with band energies, 16 runs (18 atoms, 150 k-points): from 12 s (bands at 56 k-points) to 85 s (bands at 1,156 k-points) on 16 vCPUs (AMD EPYC), summing to 14 min.", "BoltzTraP2, band interpolation and Boltzmann transport, 5 runs (18 atoms, 12 bands): from 3 s (56 irreducible k-points) to 30 s (2,100 irreducible k-points) on 4 vCPUs (AMD EPYC), summing to 47 s.", "BoltzTraP2, band interpolation and Boltzmann transport (18 atoms, 12 bands, 5,780 irreducible k-points): 3.1 min on 32 vCPUs (AMD EPYC).", "Together these used 5.5 vCPU-hours."]}}